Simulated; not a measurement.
{"material": "amorphous SiO₂/largely crystalline HfO₂ with an oxide layer of 50% Mg and 50% Y", "family": "dipole layers between amorphous silica and largely crystalline hafnia", "design": {"dopant": "Mg", "codopant": "Y", "share": 50}, "added_cations_1e14_per_cm2": {"Mg": 3.63, "Y": 3.63}, "method": "Learned potentials made this structure. NEP89 quenched the two films, and PET-MAD relaxed them, and then, with every mass set to 25 u, melted the middle of the stack at 5000 K, held it at 3200 K for 4.5 ps, cooled it to 1400 K in 9 ps and then to 100 K, and relaxed it. r²SCAN at 500 eV (PAW, Γ point, dipole correction) then relaxed it for up to 12 steps, towards 0.12 eV/Å. Atoms tagged 0 stayed where the potentials put them, and those tagged 2 moved as one body. The undoped stacks' and crystalline oxides' values were calculated beforehand in the DFT code, with the same PAW files. A threshold shift is the vacuum step of a blank, which is the same stack with a layer of HfO₂, less this stack's.", "check_against_measurements": "This method missed its check: for six elements, differences between mean shifts were 0.32 V off, where 0.25 was allowed and predicting no change gives 0.44. That supports a large change's direction, and not its size. The other quantities are unchecked. Measured with Y alone, in other stacks: −0.14 V for 0.1 nm of its oxide, and −0.22 V for 0.7 nm (Zheng et al., IEEE Transactions on Electron Devices, 2022).", "limits": "There is no silicon channel, gate metal or fixed charge, and the layer was put at the interface by hand. The potentials have no explicit long-range electrostatics. PET-MAD's energies favour large dipoles more than r²SCAN's do, so it probably exaggerates differences between layers. The slab's free faces can set its gap. The melt's height is fixed by an assumed volume for each oxide, which the added thickness mostly repeats.", "note": "This is one small glass. Its step scatters from glass to glass by 0.6 to 1.2 V, depending on the layer, so only the mean of many is a prediction. A state's shares are as the DFT code divides it among the atoms, and another division would give other shares.", "zero_of_the_shifts": "The blank only adds HfO₂ to HfO₂, which should shift nothing, yet its vacuum step lies 0.26 ± 0.05 V from that of the stack with no layer, for an unknown cause. So the zero of these shifts is unsure by about that much, and those from the blank were mostly more negative than the measured ones.", "threshold_shift_of_all_cells_V": {"mean": -0.422, "standard_error": 0.072, "cells": 128, "mean_from_the_stack_with_no_layer": -0.158}, "r2SCAN": {"vacuum_step_hafnia_less_silica_eV": -2.957, "slab_gap_eV": 2.648, "highest_filled_state_shares": {"Si": 0.04, "O": 0.94, "Hf": 0.0, "Y": 0.0, "Mg": 0.01}, "lowest_empty_state_shares": {"Si": 0.0, "O": 0.4, "Hf": 0.59, "Y": 0.01, "Mg": 0.0}, "threshold_shift_V": 0.936, "largest_force_left_eV_per_angstrom": 0.49, "dopants": {"Mg": {"effective_coordination_number": 3.85, "oxygen_bond_angstrom": 2.022, "share_of_its_oxygens_on_Si": 0.81, "share_of_its_oxygens_on_Hf": 0.5}, "Y": {"effective_coordination_number": 5.81, "oxygen_bond_angstrom": 2.319, "share_of_its_oxygens_on_Si": 0.18, "share_of_its_oxygens_on_Hf": 0.91}}, "Si_O_Si_bridges": 40, "oxygens_on_one_Si": 16, "O_O_bonds": 0}, "structure_from_the_learned_potentials": {"cell_angstrom": [10.5, 10.5, 28.0], "elements": "Si O O Si O O Si O O O O O O O O O O O Si Si O Si O O O O Si Si O O Si O O Si Si O Si O Si Si O O O O Si Si O O O O O O O Si Si O O O Si Si Si O O Si O O O Si O O O Si O Hf Hf O Hf O O O Hf O O Hf O O O O O O Hf Hf Hf O O O O Hf O Hf Hf O O Hf Hf O O Hf O Hf Hf O Hf O Hf O Hf O O O O O Hf O O Hf O O O Hf O O O O O O O O O O O Hf O Hf O O O Y Mg O O O Y Mg O Y O Mg Y Mg O O", "tags": "110110010111001001101111011001000100010100000111100100100011011010001010111222122112212221121211222211121221122221121111221122121121211221221112111111111111111111", "positions_angstrom": [[1.103, 9.2, 11.864], [9.473, 5.667, 11.748], [6.627, 9.704, 5.147], [0.045, 0.431, 13.952], [8.613, 4.04, 14.983], [6.718, 4.893, 7.34], [4.509, 2.993, 8.054], [5.872, 2.953, 8.926], [7.6, 8.615, 7.438], [0.578, 1.707, 13.038], [3.564, 6.858, 9.42], [6.874, 10.219, 9.744], [5.556, 5.339, 5.003], [1.045, 4.351, 5.664], [4.064, 9.512, 9.493], [8.348, 3.036, 8.004], [1.243, 9.675, 5.278], [7.632, 4.655, 9.934], [8.784, 4.313, 11.039], [0.204, 8.68, 6.054], [4.689, 7.841, 11.474], [6.932, 10.455, 11.402], [1.549, 7.644, 12.295], [0.7, 9.261, 10.327], [4.457, 6.346, 7.123], [5.529, 0.427, 12.004], [4.623, 8.008, 9.864], [7.862, 9.688, 6.223], [9.864, 2.401, 5.967], [1.666, 4.55, 10.324], [4.021, 10.445, 8.163], [7.293, 3.114, 5.555], [2.915, 6.08, 5.03], [0.927, 3.292, 9.72], [3.371, 5.82, 8.186], [4.822, 3.277, 6.474], [7.117, 3.914, 8.584], [8.138, 0.864, 11.876], [1.555, 5.878, 5.92], [5.69, 1.018, 15.938], [3.652, 4.265, 8.603], [3.831, 10.454, 5.043], [1.917, 5.953, 7.501], [3.85, 1.557, 8.253], [6.113, 4.17, 6.002], [1.942, 1.555, 12.07], [6.135, 7.763, 9.333], [7.812, 2.474, 17.555], [2.284, 10.362, 12.135], [1.891, 1.73, 5.896], [5.171, 9.845, 7.182], [1.586, 1.974, 10.548], [8.015, 0.734, 6.712], [0.844, 2.901, 6.4], [5.923, 7.977, 12.528], [9.223, 9.119, 5.545], [2.683, 10.059, 7.328], [0.941, 3.118, 8.014], [10.385, 8.373, 9.156], [7.35, 8.825, 9.038], [2.395, 0.167, 5.841], [2.805, 1.774, 18.211], [7.676, 6.673, 15.302], [8.362, 2.306, 6.533], [0.238, 6.868, 9.308], [4.749, 7.971, 5.124], [0.517, 7.113, 5.662], [4.431, 6.442, 5.509], [7.138, 8.871, 11.986], [0.293, 8.938, 7.661], [9.872, 3.367, 10.314], [5.069, 9.499, 5.582], [10.033, 7.259, 19.316], [6.21, 9.185, 18.692], [2.439, 0.873, 16.399], [3.576, 9.12, 21.177], [4.694, 7.372, 21.466], [6.058, 0.369, 22.938], [5.271, 8.309, 16.977], [3.575, 5.625, 21.178], [4.691, 0.371, 21.464], [0.02, 5.443, 17.049], [7.274, 7.454, 18.704], [7.357, 9.114, 22.567], [3.576, 2.123, 21.176], [9.786, 8.979, 17.287], [8.826, 5.618, 21.178], [6.103, 2.115, 20.98], [8.501, 0.365, 22.989], [6.608, 10.5, 16.78], [1.59, 6.741, 14.136], [2.108, 9.119, 22.571], [0.771, 5.584, 18.902], [3.252, 3.873, 22.99], [4.75, 7.566, 19.344], [2.294, 9.561, 17.549], [8.501, 3.863, 22.988], [4.691, 3.874, 21.464], [8.506, 7.367, 22.995], [7.354, 2.114, 22.564], [3.786, 3.689, 17.517], [2.079, 4.888, 14.111], [10.207, 3.844, 19.382], [2.106, 2.121, 22.566], [8.396, 5.657, 13.576], [0.81, 3.871, 22.94], [8.828, 9.114, 21.177], [0.643, 8.972, 18.751], [5.033, 0.324, 19.29], [9.945, 7.366, 21.469], [9.941, 3.866, 21.465], [0.857, 9.11, 20.987], [7.356, 5.615, 22.567], [1.231, 0.139, 15.049], [3.421, 7.757, 17.474], [3.258, 7.373, 22.997], [0.982, 2.298, 18.891], [2.862, 7.304, 15.592], [0.367, 2.039, 16.962], [1.955, 7.257, 18.739], [6.104, 9.113, 20.983], [6.064, 7.367, 22.94], [6.409, 1.778, 18.919], [4.233, 0.513, 15.384], [6.06, 3.869, 22.938], [2.106, 5.622, 22.57], [0.031, 0.426, 19.18], [0.853, 2.115, 20.982], [5.153, 3.815, 19.209], [6.986, 3.681, 16.098], [6.104, 5.616, 20.982], [2.7, 2.958, 15.897], [0.854, 5.615, 20.984], [2.172, 4.154, 18.6], [10.484, 9.594, 13.004], [3.252, 0.372, 22.988], [8.825, 2.114, 21.174], [10.236, 6.204, 14.43], [0.814, 7.366, 22.945], [0.81, 0.371, 22.939], [7.638, 0.187, 19.038], [5.889, 5.87, 18.861], [5.213, 4.436, 15.309], [9.942, 0.365, 21.465], [8.835, 8.59, 9.606], [9.219, 0.903, 14.742], [8.087, 3.825, 12.47], [8.972, 0.597, 17.076], [4.184, 10.495, 13.2], [3.186, 2.118, 12.922], [5.304, 2.238, 17.084], [6.537, 6.511, 13.024], [0.384, 3.936, 15.509], [3.592, 3.562, 14.193], [5.124, 8.545, 13.848], [5.516, 6.847, 15.202], [6.556, 1.911, 14.894], [0.802, 6.112, 10.873], [8.772, 6.912, 17.15], [7.969, 1.973, 13.371], [7.133, 5.153, 17.487], [4.268, 5.726, 17.53]]}, "structure_after_r2SCAN": {"cell_angstrom": [10.5, 10.5, 28.0], "elements": "Si O O Si O O Si O O O O O O O O O O O Si Si O Si O O O O Si Si O O Si O O Si Si O Si O Si Si O O O O Si Si O O O O O O O Si Si O O O Si Si Si O O Si O O O Si O O O Si O Hf Hf O Hf O O O Hf O O Hf O O O O O O Hf Hf Hf O O O O Hf O Hf Hf O O Hf Hf O O Hf O Hf Hf O Hf O Hf O Hf O O O O O Hf O O Hf O O O Hf O O O O O O O O O O O Hf O Hf O O O Y Mg O O O Y Mg O Y O Mg Y Mg O O", "tags": "110110010111001001101111011001000100010100000111100100100011011010001010111222122112212221121211222211121221122221121111221122121121211221221112111111111111111111", "positions_angstrom": [[1.112, 9.144, 11.751], [9.511, 5.558, 11.716], [6.627, 9.704, 5.147], [-0.092, 0.432, 13.703], [8.582, 4.011, 14.752], [6.718, 4.893, 7.34], [4.509, 2.993, 8.054], [5.868, 2.968, 8.948], [7.6, 8.615, 7.438], [0.6, 1.695, 12.88], [3.549, 6.857, 9.429], [6.916, 10.201, 9.695], [5.556, 5.339, 5.003], [1.045, 4.351, 5.664], [4.069, 9.543, 9.501], [8.348, 3.036, 8.004], [1.243, 9.675, 5.278], [7.671, 4.709, 9.873], [8.792, 4.255, 10.954], [0.204, 8.68, 6.054], [4.656, 7.98, 11.429], [7.197, 10.42, 11.306], [1.507, 7.587, 12.216], [0.727, 9.214, 10.224], [4.457, 6.346, 7.123], [5.962, 0.621, 12.099], [4.6, 8.025, 9.818], [7.862, 9.688, 6.223], [9.864, 2.401, 5.967], [1.674, 4.429, 10.379], [4.021, 10.445, 8.163], [7.293, 3.114, 5.555], [2.915, 6.08, 5.03], [0.922, 3.224, 9.674], [3.371, 5.82, 8.186], [4.822, 3.277, 6.474], [7.117, 3.914, 8.584], [8.471, 0.765, 11.713], [1.555, 5.878, 5.92], [5.584, 1.055, 15.61], [3.652, 4.265, 8.603], [3.831, 10.454, 5.043], [1.917, 5.953, 7.501], [3.85, 1.557, 8.253], [6.113, 4.17, 6.002], [1.93, 1.472, 11.895], [6.115, 7.75, 9.32], [7.633, 2.427, 17.161], [2.299, 10.3, 12.018], [1.891, 1.73, 5.896], [5.171, 9.845, 7.182], [1.564, 1.841, 10.376], [8.015, 0.734, 6.712], [0.844, 2.901, 6.4], [5.945, 8.029, 12.41], [9.223, 9.119, 5.545], [2.683, 10.059, 7.328], [0.941, 3.118, 8.014], [10.378, 8.304, 9.113], [7.362, 8.774, 9.019], [2.395, 0.167, 5.841], [2.649, 1.752, 17.856], [7.16, 6.084, 15.237], [8.362, 2.306, 6.533], [0.214, 6.794, 9.272], [4.749, 7.971, 5.124], [0.517, 7.113, 5.662], [4.431, 6.442, 5.509], [7.215, 8.849, 11.891], [0.293, 8.938, 7.661], [9.865, 3.285, 10.269], [5.069, 9.499, 5.582], [9.83, 7.214, 18.913], [6.061, 9.182, 18.294], [2.395, 0.807, 16.074], [3.391, 9.1, 20.787], [4.508, 7.351, 21.076], [5.873, 0.348, 22.548], [5.043, 8.37, 16.617], [3.389, 5.605, 20.787], [4.506, 0.35, 21.073], [-0.071, 5.435, 16.625], [7.088, 7.445, 18.24], [7.172, 9.094, 22.176], [3.391, 2.102, 20.785], [9.625, 8.927, 16.889], [8.641, 5.597, 20.788], [5.917, 2.094, 20.59], [8.316, 0.344, 22.598], [6.482, 10.496, 16.425], [1.211, 6.794, 14.056], [1.923, 9.098, 22.18], [0.605, 5.548, 18.499], [3.067, 3.852, 22.6], [4.583, 7.577, 18.983], [2.13, 9.545, 17.259], [8.316, 3.843, 22.597], [4.506, 3.853, 21.073], [8.321, 7.346, 22.604], [7.168, 2.094, 22.174], [3.67, 3.702, 17.085], [1.688, 4.927, 13.908], [10.048, 3.833, 19.007], [1.92, 2.1, 22.176], [8.217, 5.613, 13.387], [0.624, 3.851, 22.549], [8.643, 9.094, 20.787], [0.444, 8.945, 18.373], [4.862, 0.3, 18.903], [9.76, 7.346, 21.079], [9.756, 3.846, 21.074], [0.672, 9.089, 20.596], [7.171, 5.595, 22.176], [1.044, 0.127, 14.868], [3.253, 7.781, 17.24], [3.072, 7.353, 22.606], [0.841, 2.283, 18.518], [2.663, 7.283, 15.347], [0.15, 2.024, 16.668], [1.773, 7.239, 18.453], [5.919, 9.092, 20.592], [5.879, 7.346, 22.55], [6.244, 1.761, 18.545], [4.153, 0.506, 15.026], [5.874, 3.849, 22.548], [1.92, 5.601, 22.179], [-0.15, 0.397, 18.807], [0.667, 2.094, 20.592], [4.916, 3.796, 18.849], [6.896, 3.799, 15.809], [5.918, 5.596, 20.591], [2.504, 2.88, 15.526], [0.669, 5.594, 20.594], [2.006, 4.155, 18.13], [10.46, 9.545, 12.837], [3.067, 0.352, 22.598], [8.64, 2.093, 20.784], [9.755, 6.664, 14.319], [0.629, 7.345, 22.555], [0.625, 0.35, 22.549], [7.474, 0.179, 18.695], [5.757, 5.846, 18.511], [4.903, 4.356, 15.133], [9.757, 0.345, 21.074], [8.83, 8.5, 9.609], [9.08, 0.909, 14.47], [7.948, 3.767, 12.295], [8.82, 0.569, 16.724], [4.308, 10.604, 12.918], [3.228, 2.067, 12.641], [5.117, 2.191, 16.77], [6.439, 6.511, 12.793], [0.232, 3.702, 15.238], [3.342, 3.592, 13.885], [5.216, 8.649, 13.724], [5.118, 6.807, 14.931], [6.437, 2.01, 14.627], [0.822, 6.031, 10.817], [8.657, 6.856, 16.72], [7.628, 1.859, 13.001], [7.142, 4.924, 17.474], [4.175, 5.764, 17.165]]}, "run_times": ["melt and quench of 2 cells with the learned potential PET-MAD, 64 runs (162 atoms): 3,751 to 5,517 s each on 4 vCPUs (AMD EPYC).", "r²SCAN relaxation, 128 runs (162 atoms): 134 to 1,151 s each on 16 vCPUs (AMD EPYC, Intel Xeon).", "HSE06 single point, 4 runs (162 atoms): 426 to 586 s each on 16 vCPUs (AMD EPYC)."]}